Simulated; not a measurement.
{"material": "Pd(111) on IrO₂(101) (rutile structure)", "family": "metal films on metallic oxides", "design": {"metal": "Pd(111)", "substrate": "IrO2(101)"}, "interface": "Pd(111) on IrO₂(101) (rutile structure)", "metal_structure": "fcc", "model": "A clean film on a clean face, at 0 K. It is strained to a common cell with at least six of its atoms to a layer, and never to a smaller one or a multiple of that, even where the two lattices match, so it usually meets the face at many different sites. The work of adhesion is the work to part them, or twice the metal's surface energy if that is less. The contact angle follows from it by the Young–Dupré equation.", "method": "r²SCAN+rVV10 with PAW at 450 eV, in the DFT code. The learned potential PET-MAD searched for the face's reconstruction and the film's placing, and DFT relaxed the lowest that it found, with the ceramic's lower half held and the film's outer layers rigid. There is no dipole correction. Each material's crystal and surface energy, and an insulator's band edges, were calculated once beforehand, and aren't among this design's timed runs.", "check_against_measurements": {"summary": "No measurement of wetting was found for these crystals, so the values are unchecked. On insulating oxides and halides, the same method's changes were 0.73 J/m² off, against 0.84 for predicting none.", "properties": {}}, "known_limit": "There is no Hubbard U, and no spin unless the metal is a magnet, so the oxide's metal ions at the cut face may be poorly described.", "work_of_adhesion_J_per_m2": 2.33, "work_to_part_J_per_m2": 2.33, "work_to_part_before_sides_relax_J_per_m2": 2.81, "work_to_part_by_PET_MAD_J_per_m2": 1.86, "given_back_as_sides_relax_J_per_m2": {"film": 0.13, "ceramic": 0.34}, "contact_angle_degrees": 76, "metal_surface_energy_J_per_m2": 1.89, "ceramic_surface_energy_mean_of_both_faces_J_per_m2": 2.29, "first_layer_above_highest_ceramic_atom_angstrom": 1.72, "first_layer_to_nearest_ceramic_atom": {"Pd–O": {"least_angstrom": 2.01, "mean_angstrom": 2.33, "film_atoms": 15, "film_atoms_near_the_least": 10, "near_means_within_angstrom": 0.35}, "Pd–Ir": {"least_angstrom": 2.59, "mean_angstrom": 2.87, "film_atoms": 15, "film_atoms_near_the_least": 9, "near_means_within_angstrom": 0.35}}, "in_the_top_angstrom_of_a_cell_of_the_bare_face": "2 O and 2 Ir", "area_angstrom2": 98.0, "film_principal_strains": [0.0278, -0.0309], "angle_as_laid_between_film_shortest_in_plane_bond_and_face_shortest_repeat_degrees": 7.7, "k_mesh": [4, 2, 1], "crystals": ["IrO₂ is indexed in P42/mnm, with a = 4.473 Å, c = 3.159 Å, as DFT relaxed it. It started from the Crystallography Open Database's entry 2101854, which PET-MAD relaxed first."], "structure_relaxed_by_PET_MAD": {"cell_angstrom": [[-5.476, 4.473, 0.0], [-10.952, -8.946, 0.0], [0.0, 0.0, 28.827]], "elements": ["O", "O", "O", "O", "O", "O", "O", "O", "Ir", "Ir", "Ir", "Ir", "Ir", "Ir", "Ir", "Ir", "O", "O", "O", "O", "O", "O", "O", "O", "O", "O", "O", "O", "O", "O", "O", "O", "Ir", "Ir", "Ir", "Ir", "Ir", "Ir", "Ir", "Ir", "O", "O", "O", "O", "O", "O", "O", "O", "O", "O", "O", "O", "O", "O", "O", "O", "Ir", "Ir", "Ir", "Ir", "Ir", "Ir", "Ir", "Ir", "O", "O", "O", "O", "O", "O", "O", "O", "O", "O", "O", "O", "O", "O", "O", "O", "Ir", "Ir", "Ir", "Ir", "Ir", "Ir", "Ir", "Ir", "O", "O", "O", "O", "O", "O", "O", "O", "Pd", "Pd", "Pd", "Pd", "Pd", "Pd", "Pd", "Pd", "Pd", "Pd", "Pd", "Pd", "Pd", "Pd", "Pd", "Pd", "Pd", "Pd", "Pd", "Pd", "Pd", "Pd", "Pd", "Pd", "Pd", "Pd", "Pd", "Pd", "Pd", "Pd", "Pd", "Pd", "Pd", "Pd", "Pd", "Pd", "Pd", "Pd", "Pd", "Pd", "Pd", "Pd", "Pd", "Pd", "Pd", "Pd", "Pd", "Pd", "Pd", "Pd", "Pd", "Pd", "Pd", "Pd", "Pd", "Pd", "Pd", "Pd", "Pd", "Pd"], "positions_angstrom": [[-10.267, -1.358, 5.5], [-10.267, -5.831, 5.5], [-4.79, 3.115, 5.5], [-4.79, -1.358, 5.5], [-7.529, -0.879, 5.5], [-7.529, -5.352, 5.5], [-13.005, -5.352, 5.5], [-2.052, -0.879, 5.5], [-9.053, -4.578, 6.265], [-14.53, -4.578, 6.265], [-3.577, -0.105, 6.265], [-9.053, -0.105, 6.265], [-6.315, -2.132, 6.265], [-11.792, -2.132, 6.265], [-11.792, -6.605, 6.265], [-6.315, 2.341, 6.265], [-7.952, -3.113, 7.021], [-13.428, -3.113, 7.021], [-2.476, 1.36, 7.021], [-7.952, 1.36, 7.021], [-10.69, -3.597, 7.021], [-10.69, -8.07, 7.021], [-5.214, 0.876, 7.021], [-5.214, -3.597, 7.021], [-6.599, -1.388, 8.056], [-12.076, -1.388, 8.056], [-12.076, -5.862, 8.056], [-6.599, 3.085, 8.056], [-9.337, -0.848, 8.056], [-9.337, -5.322, 8.056], [-14.814, -5.322, 8.056], [-3.861, -0.848, 8.056], [-10.944, -4.452, 8.81], [-10.944, -8.925, 8.81], [-5.468, 0.021, 8.81], [-5.468, -4.452, 8.81], [-8.206, -2.258, 8.81], [-13.682, -2.258, 8.81], [-2.73, 2.215, 8.81], [-8.206, 2.215, 8.81], [-9.815, -3.092, 9.618], [-9.815, -7.565, 9.618], [-4.339, 1.381, 9.618], [-4.339, -3.092, 9.618], [-7.077, -3.618, 9.618], [-12.554, -3.618, 9.618], [-1.601, 0.856, 9.618], [-7.077, 0.856, 9.618], [-8.409, -1.387, 10.618], [-8.389, -5.883, 10.624], [-13.869, -5.885, 10.618], [-2.944, -1.388, 10.614], [-5.689, -0.817, 10.621], [-11.135, -0.824, 10.625], [-11.126, -5.331, 10.615], [-5.661, 3.622, 10.614], [-7.287, -4.472, 11.417], [-12.743, -4.496, 11.41], [-1.807, -0.018, 11.418], [-7.32, 0.024, 11.415], [-10.026, -2.224, 11.417], [-10.004, -6.722, 11.42], [-4.539, 2.231, 11.412], [-4.583, -2.213, 11.403], [-6.228, -3.02, 12.146], [-11.671, -3.046, 12.136], [-11.635, -7.558, 12.176], [-6.204, 1.443, 12.163], [-8.947, -3.672, 12.139], [-14.379, -3.679, 12.181], [-3.437, 0.81, 12.183], [-8.974, 0.839, 12.136], [-10.232, -1.377, 13.265], [-10.18, -5.916, 13.246], [-4.705, 3.045, 13.222], [-4.822, -1.367, 13.21], [-7.561, -0.757, 13.246], [-7.454, -5.292, 13.267], [-12.931, -5.375, 13.208], [-2.001, -0.866, 13.224], [-9.106, -4.481, 14.018], [-14.53, -4.513, 14.028], [-3.636, -0.041, 14.028], [-9.18, 0.104, 14.045], [-6.471, -2.161, 14.018], [-11.836, -2.264, 14.033], [-11.818, -6.791, 14.011], [-6.329, 2.226, 14.019], [-8.113, -2.979, 14.694], [-13.46, -3.065, 14.717], [-2.401, 1.261, 14.803], [-8.005, 1.504, 14.717], [-10.768, -3.736, 14.684], [-10.652, -8.143, 14.793], [-5.23, 0.806, 14.733], [-5.357, -3.557, 14.727], [-9.219, -0.131, 16.6], [-12.177, 3.514, 16.387], [-9.652, 2.856, 16.347], [-11.49, -1.728, 16.524], [-14.271, 1.775, 16.617], [-11.662, 0.871, 16.644], [-13.686, -3.495, 16.668], [-16.614, 0.09, 16.573], [-14.094, -0.857, 16.44], [-16.094, -5.368, 16.238], [-18.937, -1.602, 16.221], [-16.316, -2.561, 16.568], [-18.202, -7.156, 16.619], [-21.115, -3.459, 16.67], [-18.558, -4.384, 16.578], [-10.235, 1.294, 18.846], [-7.728, 0.364, 18.855], [-10.68, 3.961, 18.812], [-12.504, -0.501, 18.813], [-9.935, -1.43, 18.841], [-12.808, 2.169, 18.835], [-14.729, -2.274, 18.846], [-12.145, -3.171, 18.872], [-15.054, 0.382, 18.833], [-16.919, -4.054, 18.807], [-14.382, -4.964, 18.734], [-17.299, -1.367, 18.738], [-19.096, -5.82, 18.808], [-16.574, -6.709, 18.812], [-19.485, -3.123, 18.813], [-11.335, 2.543, 21.08], [-8.78, 1.648, 21.08], [-6.224, 0.754, 21.08], [-13.526, 0.754, 21.08], [-10.97, -0.141, 21.08], [-8.415, -1.036, 21.08], [-15.716, -1.036, 21.08], [-13.161, -1.93, 21.08], [-10.605, -2.825, 21.08], [-17.907, -2.825, 21.08], [-15.351, -3.72, 21.08], [-12.796, -4.614, 21.08], [-20.097, -4.614, 21.08], [-17.542, -5.509, 21.08], [-14.986, -6.403, 21.08], [-9.388, 0.157, 23.327], [-12.309, 3.736, 23.327], [-9.753, 2.841, 23.327], [-11.579, -1.632, 23.327], [-14.499, 1.947, 23.327], [-11.944, 1.052, 23.327], [-13.769, -3.421, 23.327], [-16.69, 0.157, 23.327], [-14.134, -0.737, 23.327], [-15.96, -5.21, 23.327], [-18.88, -1.632, 23.327], [-16.325, -2.527, 23.327], [-18.15, -7.0, 23.327], [-21.071, -3.421, 23.327], [-18.515, -4.316, 23.327]]}, "structure_relaxed_by_DFT": {"cell_angstrom": [[-5.476, 4.473, 0.0], [-10.952, -8.946, 0.0], [0.0, 0.0, 28.827]], "elements": ["O", "O", "O", "O", "O", "O", "O", "O", "Ir", "Ir", "Ir", "Ir", "Ir", "Ir", "Ir", "Ir", "O", "O", "O", "O", "O", "O", "O", "O", "O", "O", "O", "O", "O", "O", "O", "O", "Ir", "Ir", "Ir", "Ir", "Ir", "Ir", "Ir", "Ir", "O", "O", "O", "O", "O", "O", "O", "O", "O", "O", "O", "O", "O", "O", "O", "O", "Ir", "Ir", "Ir", "Ir", "Ir", "Ir", "Ir", "Ir", "O", "O", "O", "O", "O", "O", "O", "O", "O", "O", "O", "O", "O", "O", "O", "O", "Ir", "Ir", "Ir", "Ir", "Ir", "Ir", "Ir", "Ir", "O", "O", "O", "O", "O", "O", "O", "O", "Pd", "Pd", "Pd", "Pd", "Pd", "Pd", "Pd", "Pd", "Pd", "Pd", "Pd", "Pd", "Pd", "Pd", "Pd", "Pd", "Pd", "Pd", "Pd", "Pd", "Pd", "Pd", "Pd", "Pd", "Pd", "Pd", "Pd", "Pd", "Pd", "Pd", "Pd", "Pd", "Pd", "Pd", "Pd", "Pd", "Pd", "Pd", "Pd", "Pd", "Pd", "Pd", "Pd", "Pd", "Pd", "Pd", "Pd", "Pd", "Pd", "Pd", "Pd", "Pd", "Pd", "Pd", "Pd", "Pd", "Pd", "Pd", "Pd", "Pd"], "positions_angstrom": [[-10.267, -1.358, 5.5], [-10.267, -5.831, 5.5], [-4.79, 3.115, 5.5], [-4.79, -1.358, 5.5], [-7.529, -0.879, 5.5], [-7.529, -5.352, 5.5], [-13.005, -5.352, 5.5], [-2.052, -0.879, 5.5], [-9.053, -4.578, 6.265], [-14.53, -4.578, 6.265], [-3.577, -0.105, 6.265], [-9.053, -0.105, 6.265], [-6.315, -2.132, 6.265], [-11.792, -2.132, 6.265], [-11.792, -6.605, 6.265], [-6.315, 2.341, 6.265], [-7.952, -3.113, 7.021], [-13.428, -3.113, 7.021], [-2.476, 1.36, 7.021], [-7.952, 1.36, 7.021], [-10.69, -3.597, 7.021], [-10.69, -8.07, 7.021], [-5.214, 0.876, 7.021], [-5.214, -3.597, 7.021], [-6.599, -1.388, 8.056], [-12.076, -1.388, 8.056], [-12.076, -5.862, 8.056], [-6.599, 3.085, 8.056], [-9.337, -0.848, 8.056], [-9.337, -5.322, 8.056], [-14.814, -5.322, 8.056], [-3.861, -0.848, 8.056], [-10.944, -4.452, 8.81], [-10.944, -8.925, 8.81], [-5.468, 0.021, 8.81], [-5.468, -4.452, 8.81], [-8.206, -2.258, 8.81], [-13.682, -2.258, 8.81], [-2.73, 2.215, 8.81], [-8.206, 2.215, 8.81], [-9.815, -3.092, 9.618], [-9.815, -7.565, 9.618], [-4.339, 1.381, 9.618], [-4.339, -3.092, 9.618], [-7.077, -3.618, 9.618], [-12.554, -3.618, 9.618], [-1.601, 0.856, 9.618], [-7.077, 0.856, 9.618], [-8.412, -1.391, 10.612], [-8.391, -5.887, 10.617], [-13.871, -5.889, 10.612], [-2.948, -1.392, 10.606], [-5.693, -0.818, 10.614], [-11.137, -0.824, 10.618], [-11.127, -5.324, 10.607], [-5.665, 3.625, 10.604], [-7.288, -4.475, 11.406], [-12.749, -4.499, 11.399], [-1.813, -0.019, 11.405], [-7.323, 0.026, 11.401], [-10.029, -2.228, 11.405], [-10.009, -6.726, 11.406], [-4.544, 2.232, 11.401], [-4.584, -2.214, 11.394], [-6.226, -3.028, 12.141], [-11.671, -3.055, 12.131], [-11.636, -7.568, 12.158], [-6.205, 1.439, 12.142], [-8.948, -3.677, 12.127], [-14.388, -3.682, 12.16], [-3.438, 0.818, 12.176], [-8.968, 0.846, 12.128], [-10.24, -1.383, 13.223], [-10.195, -5.929, 13.215], [-4.727, 3.048, 13.199], [-4.822, -1.377, 13.186], [-7.568, -0.752, 13.211], [-7.462, -5.285, 13.23], [-12.949, -5.381, 13.182], [-2.013, -0.859, 13.196], [-9.122, -4.492, 13.984], [-14.541, -4.52, 14.0], [-3.651, -0.035, 14.002], [-9.188, 0.092, 14.015], [-6.481, -2.169, 13.978], [-11.848, -2.258, 14.0], [-11.823, -6.792, 13.987], [-6.347, 2.23, 13.985], [-8.137, -2.971, 14.636], [-13.454, -3.093, 14.681], [-2.413, 1.263, 14.778], [-8.0, 1.482, 14.691], [-10.792, -3.755, 14.631], [-10.661, -8.146, 14.761], [-5.243, 0.816, 14.703], [-5.358, -3.559, 14.698], [-9.237, -0.083, 16.603], [-12.195, 3.52, 16.359], [-9.662, 2.817, 16.351], [-11.477, -1.738, 16.511], [-14.294, 1.812, 16.544], [-11.704, 0.859, 16.6], [-13.651, -3.471, 16.641], [-16.576, 0.08, 16.524], [-14.059, -0.838, 16.419], [-16.044, -5.409, 16.273], [-18.888, -1.603, 16.243], [-16.267, -2.59, 16.542], [-18.193, -7.17, 16.585], [-21.086, -3.511, 16.645], [-18.52, -4.4, 16.555], [-10.242, 1.306, 18.793], [-7.72, 0.376, 18.812], [-10.676, 3.963, 18.779], [-12.498, -0.495, 18.776], [-9.926, -1.426, 18.79], [-12.816, 2.175, 18.785], [-14.708, -2.267, 18.802], [-12.129, -3.171, 18.835], [-15.048, 0.393, 18.786], [-16.9, -4.057, 18.769], [-14.363, -4.962, 18.693], [-17.271, -1.366, 18.688], [-19.09, -5.811, 18.766], [-16.568, -6.712, 18.766], [-19.467, -3.117, 18.768], [-11.329, 2.551, 21.021], [-8.773, 1.657, 21.021], [-6.218, 0.762, 21.021], [-13.519, 0.762, 21.021], [-10.964, -0.133, 21.021], [-8.408, -1.027, 21.021], [-15.71, -1.027, 21.021], [-13.154, -1.922, 21.021], [-10.598, -2.816, 21.021], [-17.9, -2.816, 21.021], [-15.345, -3.711, 21.021], [-12.789, -4.606, 21.021], [-20.091, -4.606, 21.021], [-17.535, -5.5, 21.021], [-14.98, -6.395, 21.021], [-9.382, 0.166, 23.268], [-12.302, 3.744, 23.268], [-9.747, 2.85, 23.268], [-11.572, -1.624, 23.268], [-14.493, 1.955, 23.268], [-11.937, 1.06, 23.268], [-13.762, -3.413, 23.268], [-16.683, 0.166, 23.268], [-14.128, -0.729, 23.268], [-15.953, -5.202, 23.268], [-18.874, -1.624, 23.268], [-16.318, -2.518, 23.268], [-18.144, -6.992, 23.268], [-21.064, -3.413, 23.268], [-18.509, -4.308, 23.268]]}, "run_times": ["search of a film's placings with PET-MAD (156 atoms): 132 s on 16 vCPUs (AMD EPYC).", "r²SCAN+rVV10 relaxation of a slab, 5 runs (60 to 156 atoms): 44 to 553 s each on 16 vCPUs (AMD EPYC, Intel Xeon)."]}